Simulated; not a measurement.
{"formula": "C14H14B2N2O12Pt", "space_group": "P-1", "property": "orbital make-up of the electronic states", "method": {"name": "r²SCAN+rVV10, with Löwdin's projections of the states", "program": "our DFT code", "known_error": "In our tests on 61 crystals, our DFT code and VASP agreed within 0.05 eV on a centre and 1 point on a share nine times in ten, but another choice of orbitals often changes a share by 10 to 60% of itself, and typically moves a centre by 0.1 eV, or by 0.3 for an early metal's d and 0.7 for a metal's p."}, "notes": ["Our DFT code projects the states on free atoms' orbitals, made orthogonal by Löwdin's method, and our own script averages over energy, so counts and shares are approximate.", "A shell's centre is the mean energy of the middle 80% of its filled states, over all its element's atoms, and its marks are the means around their 10% and 90% points. Its count includes its share of the bonds, so a formally empty shell has one too.", "Energies are from the valence-band top, and states are counted down to −12 eV. A shell may have gaps between its marks, so its centre is a mean and needn't be a level. Weight in a distant band can pull a mark far out, and the centre too.", "The shares of the highest filled and the lowest empty state are means over any states that are degenerate with them. Those within 0.3 eV can differ, since a flatter band nearby can outweigh that state.", "The rest of the states lies in shells that aren't named, such as most elements' outer s, or in no orbital, as between the atoms. Most metals' empty p shells aren't projected on, so their neighbours' counts and shares take in part of that weight.", "These states are calculated without spin–orbit coupling, which would split Pt 5d.", "The remaining notes are on the crystal's structure and ground state.", "With spin–orbit coupling a gap in r²SCAN+rVV10 is usually too narrow, so it needn't be nearer the real one than the gap without."], "caution": "Some of these results are doubtful; see the notes after them.", "structure": {"cell": {"a": 3.549, "b": 10.307, "c": 12.201, "alpha": 102.4, "beta": 96.26, "gamma": 96.76}, "sites": [["N", "2i", 0.1913, 0.7033, 0.2056], ["H", "2i", 0.026, 0.4978, 0.8201], ["H", "2i", 0.0413, 0.8761, 0.7044], ["H", "2i", 0.1486, 0.4714, 0.6178], ["H", "2i", 0.2433, 0.6881, 0.1212], ["H", "2i", 0.277, 0.9491, 0.4362], ["H", "2i", 0.3278, 0.3359, 0.3497], ["H", "2i", 0.3952, 0.9052, 0.234], ["Pt", "1a", 0, 0, 0], ["B", "2i", 0.0293, 0.2428, 0.447], ["C", "2i", 0.0404, 0.597, 0.2419], ["C", "2i", 0.0283, 0.3859, 0.6472], ["C", "2i", 0.0587, 0.7409, 0.4267], ["C", "2i", 0.213, 0.8481, 0.3841], ["C", "2i", 0.2775, 0.8272, 0.2728], ["C", "2i", 0.3619, 0.2395, 0.1455], ["C", "2i", 0.4458, 0.2475, 0.0261], ["O", "2i", 0.1197, 0.874, 0.63], ["O", "2i", 0.1424, 0.1319, 0.1511], ["O", "2i", 0.2579, 0.3468, 0.4269], ["O", "2i", 0.2655, 0.1521, 0.9446], ["O", "2i", 0.3297, 0.6581, 0.9869], ["O", "2i", 0.4943, 0.3318, 0.2269]], "relaxed_in": "r²SCAN+rVV10", "starting_structure": "a measured one from the Crystallography Open Database"}, "values": {"filled_shells": {"N 2p": {"electrons_per_atom": 2.9, "centre_eV": -6.79, "lower_mark_eV": -10.2, "upper_mark_eV": -3.1}, "H 1s": {"electrons_per_atom": 0.5, "centre_eV": -7.09, "lower_mark_eV": -9.9, "upper_mark_eV": -4.1}, "Pt 5d": {"electrons_per_atom": 8.4, "centre_eV": -1.79, "lower_mark_eV": -6.3, "upper_mark_eV": -0.5}, "B 2p": {"electrons_per_atom": 1.3, "centre_eV": -5.48, "lower_mark_eV": -8.8, "upper_mark_eV": -3.5}, "C 2p": {"electrons_per_atom": 2.3, "centre_eV": -5.65, "lower_mark_eV": -8.8, "upper_mark_eV": -2.5}, "O 2p": {"electrons_per_atom": 4.7, "centre_eV": -4.89, "lower_mark_eV": -8.9, "upper_mark_eV": -2.2}}, "shares_within_0.3_eV_of_the_valence_band_top_percent": {"Pt 5d": 78, "O 2p": 8, "C 2p": 1, "the rest": 13}, "shares_within_0.3_eV_of_the_conduction_band_bottom_percent": {"C 2p": 64, "N 2p": 20, "O 2p": 7, "B 2p": 5, "the rest": 4}, "shares_of_the_highest_filled_state_percent": {"Pt 5d": 80, "O 2p": 7, "the rest": 12}, "shares_of_the_lowest_empty_state_percent": {"C 2p": 63, "N 2p": 20, "O 2p": 7, "B 2p": 5, "the rest": 5}}, "ground_state": {"method": "r²SCAN+rVV10", "program": "our DFT code", "energy_above_hull_meV_per_atom": 231, "magnetic_order": "none"}, "notes_on_the_results": {"notes": ["What a shell has below the lowest energy that is counted, as in the 2s bands of N, O and F, is left out, so its count can be short. That limit may run through a band here, so the marks and centres of N 2p may depend on it.", "The remaining notes are on the crystal's structure and ground state.", "Its volume ends 5% smaller than in the measured structure from which it began. The calculation leaves out thermal and zero-point expansion.", "In our tests on crystals of molecules, so narrow a gap in r²SCAN+rVV10 was typically 25 to 40% narrower than HSE06's."]}, "run_times": {"this_property": ["Our DFT code, r²SCAN+rVV10 single point with density of states (45 atoms, 63 k-points, 480-point k-mesh for the density of states): 4.1 min on 16 vCPUs (Intel Xeon)."]}}